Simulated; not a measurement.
{"formula": "Li2TiGeO5", "space_group": "P4/nmm", "property": "relaxed structure and ground state", "method": {"name": "PBEsol", "program": "dft", "in_general": "The crystal is relaxed with density functional theory in a plane-wave PAW code, using PBEsol, a GGA functional, with spin. DFT starts from a learned potential's guess (PET-MAD or PET-OMat) where that lies near the starting structure, and from the starting structure too where the guess goes far. A few collinear magnetic orders are tried wherever a moment survives, and the relaxation keeps the starting symmetry unless such an order lowers it. All this is at 0 K, for perfectly ordered crystals, without zero-point energy, spin–orbit coupling, a Hubbard U or long-range dispersion forces."}, "values": {"volume_Å3_per_atom": 10.73, "density_g_per_cm3": 3.69, "formation_energy_eV_per_atom": -2.385, "band_gap_eV": 3.62, "least_direct_gap_eV": 3.89, "magnetic_order": "none"}, "structure": {"origin_choice": 2, "cell": {"a": 6.604, "c": 4.427}, "sites": [["Li", "4d", 0, 0, 0], ["Ti", "2c", 0.25, 0.25, 0.3916], ["Ge", "2b", 0.75, 0.25, 0.5], ["O", "2c", 0.25, 0.25, 0.7763], ["O", "8i", 0.25, 0.5358, 0.2646]], "relaxed_in": "PBEsol", "starting_structure": "a calculated one from the Materials Project", "before_relaxation": {"space_group": "P4/nmm", "origin_choice": 2, "cell": {"a": 6.659, "c": 4.553}, "sites": [["Li", "4d", 0, 0, 0], ["Ti", "2c", 0.25, 0.25, 0.3956], ["Ge", "2b", 0.75, 0.25, 0.5], ["O", "2c", 0.25, 0.25, 0.7726], ["O", "8i", 0.25, 0.5364, 0.2685]]}}, "notes_on_the_results": {"notes": ["Relaxed Li₂TiGeO₅: space group P4/nmm, 18 atoms in the primitive cell, 10.73 Å³ per atom, 3.69 g/cm³", "Neighbours: Li has 6 O (4 at 2.04 and 2 at 2.54 Å). Ti has 5 O (1 at 1.70 and 4 at 1.97 Å) [TiO₅ square pyramid]. Ge has 4 O at 1.76 Å [GeO₄ tetrahedron]. O1 has 1 Ti at 1.70 Å and 4 Li at 2.54 Å. O2 has 1 Ge at 1.76 Å, 1 Ti at 1.97 Å and 2 Li at 2.04 Å. The shortest Li–Ti distance is 2.91 Å, Li–Ge 3.22 Å, Li–Li 3.30 Å and Ti–Ge 3.34 Å.", "Formation energy: −2.385 eV per atom, from bcc Li (space group Im-3m), ω-Ti (space group P6/mmm; PBEsol puts this form 14 meV per atom lower than hcp Ti), Ge (space group Fd-3m) and O₂ molecules.", "Magnetism: no moments survive from a start with parallel spins.", "Band gap (PBEsol): 3.62 eV, indirect, from Γ to M. The least direct gap is 3.89 eV, at Γ."]}, "run_times": {"this_calculation": ["PBEsol single point, 2 runs (18 atoms): 11 s (48 k-points, spin-polarised) and 11 s (192 k-points) on 4 vCPUs (Intel Xeon).", "PBEsol relaxation (18 atoms, 48 k-points, 6 steps): 11 s on 4 vCPUs (Intel Xeon).", "PBEsol single point with band energies, 3 runs (18 atoms, 48 k-points): from 7 s (bands at 12 k-points) to 12 s (bands at 60 k-points) on 4 vCPUs (Intel Xeon), summing to 28 s.", "Together these used 4.1 vCPU-minutes."]}}